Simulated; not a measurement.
{"formula": "Sr12Pd6Bi", "space_group": "Im-3", "property": "orbital make-up of the electronic states", "method": {"name": "r²SCAN, with Löwdin's projections of the states", "program": "our DFT code", "known_error": "In our tests on 61 crystals, our DFT code and VASP agreed within 0.05 eV on a centre and 1 point on a share nine times in ten, but another choice of orbitals often changes a share by 10 to 60% of itself, and typically moves a centre by 0.1 eV, or by 0.3 for an early metal's d and 0.7 for a metal's p."}, "notes": ["Our DFT code projects the states on free atoms' orbitals, made orthogonal by Löwdin's method, and our own script averages over energy, so counts and shares are approximate.", "A shell's centre is the mean energy of the middle 80% of its filled states, over all its element's atoms, and its marks are the means around their 10% and 90% points. Its count includes its share of the bonds, so a formally empty shell has one too.", "Energies are from the Fermi level, and states are counted down to −12 eV, or −17 for Bi 6s and Bi 6p. A shell may have gaps between its marks, so its centre is a mean and needn't be a level. Weight in a distant band can pull a mark far out, and the centre too.", "Densities of states are of both spins, and are converged to about 5%, except beside narrow peaks and in dips. Those at the Fermi level are averaged over about 0.1 eV, so beside a steep edge they take in its tail.", "The rest of the states lies in shells that aren't named, such as most elements' outer s, or in no orbital, as between the atoms. Most metals' empty p shells aren't projected on, so their neighbours' counts and shares take in part of that weight.", "The empty d shell of Sr is projected on for the shares, and not for the counts.", "The d shell of Sr is wide enough to take in part of the neighbours' states, so its weight at the Fermi level can be too high.", "These states are calculated without spin–orbit coupling, which would split Bi 6p."], "caution": "The crystal's structure or ground state is in some doubt; see the notes after the results.", "values": {"filled_shells": {"Pd 4d": {"electrons_per_atom": 9.7, "centre_eV": -2.77, "lower_mark_eV": -3.5, "upper_mark_eV": -2.1}, "Bi 6s": {"electrons_per_atom": 1.9, "centre_eV": -10.57, "lower_mark_eV": -10.6, "upper_mark_eV": -9.7}, "Bi 6p": {"electrons_per_atom": 4.9, "centre_eV": -2.06, "lower_mark_eV": -2.9, "upper_mark_eV": -0.9}}, "states_at_the_fermi_level_per_eV_per_atom": 0.6, "mean_states_per_eV_per_atom_in_ranges_from_the_fermi_level": {"−1.5 to 0 eV": 0.48, "−0.3 to 0 eV": 0.34, "0 to 0.3 eV": 0.71, "0 to 1.5 eV": 0.68}, "shares_at_the_fermi_level_percent": {"Sr 4d": 63, "Pd 4d": 6, "Bi 6p": 3, "the rest": 28}, "states_at_the_fermi_level_per_eV_per_atom_of_its_element": {"Sr 4d": 0.6, "Pd 4d": 0.11, "Bi 6s": 0.015, "Bi 6p": 0.32}}, "structure": {"cell": {"a": 10.959}, "sites": [["Sr", "24g", 0, 0.1813, 0.3103], ["Pd", "12e", 0.1222, 0, 0.5], ["Bi", "2a", 0, 0, 0]], "relaxed_in": "r²SCAN", "starting_structure": "a calculated one from the Alexandria database"}, "ground_state": {"method": "r²SCAN", "program": "our DFT code", "energy_above_hull_meV_per_atom": 62, "magnetic_order": "ferromagnetic", "kind_of_order_is_decided_in_this_method": false}, "notes_on_the_results": {"notes": ["Within 1.5 eV of the Fermi level the density of states, per eV and atom and averaged over about 0.1 eV, is highest (1.16) at the upper end of that range. Within 1.5 eV of the Fermi level it is lowest (0.29) at −0.25 eV.", "The remaining notes are on the crystal's structure and ground state.", "The magnetic order is undecided, since the lowest states are too close to rank with confidence. DFT often gives a metal weak moments that the real one lacks, so this one's may not be real."]}, "run_times": {"this_property": ["Our DFT code, r²SCAN single point with density of states, 6 runs (19 atoms, 9×9×9 k-mesh for the density of states, spin-polarised): from 6.8 min to 25 min (both of those: 7×7×7 k-mesh) on 16 vCPUs (Intel Xeon), summing to 79 min.", "Of these, the runs added for the analysis of the shells (methods run: r²SCAN) used 10 vCPU-hours.", "Of these, the runs added for the analysis of the Fermi level (methods run: r²SCAN) used 11 vCPU-hours.", "A calculation may also rest on runs that weren't added for it."]}}